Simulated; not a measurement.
{"formula": "NiGaCr4S8", "space_group": "F-43m", "property": "band gap and magnetic moments under pressure", "method": {"name": "r²SCAN, from cells of slightly less and more volume with the shape and atoms relaxed, at 0 K", "program": "dft", "known_error": "In our tests of r²SCAN on nine mostly stiff crystals without moments, the gap's dE/d ln V was on average 1.0 eV from the measured one and its dE/dP 7 meV per GPa, though a soft crystal's error per GPa can be many times that, and those tests say nothing of a magnet's slopes."}, "notes": ["The remaining notes are on the crystal's structure and ground state.", "r²SCAN's large moments can open a gap in a chalcogenide or pnictide of Fe, Co or Ni that is really a metal, as FeSe is, though a real gap may also be over twice as wide.", "r²SCAN can choose the wrong magnetic order, or give one to a crystal that really has none."], "caution": "Some of these results are doubtful; see the notes after them.", "structure": {"cell": {"a": 9.891}, "sites": [["Ni", "4a", 0, 0, 0], ["Ga", "4c", 0.25, 0.25, 0.25], ["Cr", "16e", 0.6306, 0.6306, 0.6306], ["S", "16e", 0.384, 0.384, 0.384], ["S", "16e", 0.87, 0.87, 0.87]], "relaxed_in": "r²SCAN", "starting_structure": "a guess, made by putting other elements into another crystal's structure, and relaxing or resizing it with learned potentials"}, "values": {"gap_slope_with_pressure_meV_per_GPa": null, "gap_slope_with_log_volume_eV": null, "least_direct_gap_slope_with_log_volume_eV": null, "log_moment_slope_with_log_volume": 0.59, "hydrostatic_bulk_modulus_GPa": 92.8}, "ground_state": {"method": "r²SCAN", "program": "dft", "energy_above_hull_meV_per_atom": 0, "band_gap_eV": 0.66, "magnetic_order": "antiferromagnetic"}, "notes_on_the_results": {"notes": ["With 2% less and more volume (steps of 0.02 in ln V), and the shape and atoms relaxed, in the same magnetic order, the pressure changes by +1.93 and −1.78 GPa, which is a bulk modulus of 92.8 GPa.", "The r²SCAN gap changes by −12 meV when squeezed and by +1 meV when stretched. Those make no single slope. The squeezed side alone gives a dE/d ln V of 0.59 eV and the stretched side 0.05, and neither counts as a result.", "The least direct gap changes by −22 meV when squeezed and by +12 meV when stretched. Those make no single slope. The squeezed side alone gives a dE/d ln V of 1.11 eV and the stretched side 0.58, and neither counts as a result.", "The integral of the spin density's size, which is 1.01 μB per atom, changes by −1.21% when squeezed and by +1.16% when stretched, so d ln m/d ln V is 0.59.", "The remaining notes are on the crystal's structure and ground state.", "In its magnetic order, a distortion strains the crystal by up to 2.0% and shifts atoms by up to 0.08 Å, which is averaged out in the structure that is given."]}, "run_times": {"this_property": ["r²SCAN relaxation in a fixed cell, 7 runs (28 atoms, 96 k-points, spin-polarised): from 33 s (1 step) to 62 s (5 steps) on 16 vCPUs (AMD EPYC), summing to 5.2 min.", "r²SCAN single point with band energies, 3 runs (28 atoms, 96 k-points, bands at 23 k-points, spin-polarised): 33 to 48 s each on 16 vCPUs (AMD EPYC), summing to 2.0 min.", "Together these used 1.9 vCPU-hours."]}}